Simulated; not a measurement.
{"material": "amorphous SiO₂/largely crystalline HfO₂ with an oxide layer of 75% Ac and 25% Y", "family": "dipole layers between amorphous silica and largely crystalline hafnia", "design": {"dopant": "Y", "codopant": "Ac", "share": 75}, "added_cations_1e14_per_cm2": {"Ac": 5.44, "Y": 1.81}, "method": "Learned potentials made this structure. NEP89 quenched the two films, and PET-MAD relaxed them, and then, with every mass set to 25 u, melted the middle of the stack at 5000 K, held it at 3200 K for 4.5 ps, cooled it to 1400 K in 9 ps and then to 100 K, and relaxed it. r²SCAN at 500 eV (PAW, Γ point, dipole correction) then relaxed it for up to 12 steps, towards 0.12 eV/Å. Atoms tagged 0 stayed where the potentials put them, and those tagged 2 moved as one body. The undoped stacks' and crystalline oxides' values were calculated beforehand in the DFT code, with the same PAW files. A threshold shift is the vacuum step of a blank, which is the same stack with a layer of HfO₂, less this stack's.", "check_against_measurements": "This method missed its check: for six elements, differences between mean shifts were 0.32 V off, where 0.25 was allowed and predicting no change gives 0.44. That supports a large change's direction, and not its size. The other quantities are unchecked. No measured shift was compared for Ac. Measured with Y alone, in other stacks: −0.14 V for 0.1 nm of its oxide, and −0.22 V for 0.7 nm (Zheng et al., IEEE Transactions on Electron Devices, 2022).", "limits": "There is no silicon channel, gate metal or fixed charge, and the layer was put at the interface by hand. The potentials have no explicit long-range electrostatics. PET-MAD's energies favour large dipoles more than r²SCAN's do, so it probably exaggerates differences between layers. The slab's free faces can set its gap. The melt's height is fixed by an assumed volume for each oxide, which the added thickness mostly repeats.", "note": "This is one small glass. Its step scatters from glass to glass by 0.6 to 1.2 V, depending on the layer, so only the mean of many is a prediction. A state's shares are as the DFT code divides it among the atoms, and another division would give other shares.", "zero_of_the_shifts": "The blank only adds HfO₂ to HfO₂, which should shift nothing, yet its vacuum step lies 0.26 ± 0.05 V from that of the stack with no layer, for an unknown cause. So the zero of these shifts is unsure by about that much, and those from the blank were mostly more negative than the measured ones.", "threshold_shift_of_all_cells_V": {"mean": -0.555, "standard_error": 0.07, "cells": 128, "mean_from_the_stack_with_no_layer": -0.291}, "r2SCAN": {"vacuum_step_hafnia_less_silica_eV": -1.685, "slab_gap_eV": 3.878, "highest_filled_state_shares": {"Si": 0.01, "O": 0.91, "Hf": 0.01, "Ac": 0.06, "Y": 0.0}, "lowest_empty_state_shares": {"Si": 0.0, "O": 0.39, "Hf": 0.61, "Ac": 0.0, "Y": 0.0}, "threshold_shift_V": -0.093, "largest_force_left_eV_per_angstrom": 0.102, "dopants": {"Ac": {"effective_coordination_number": 5.71, "oxygen_bond_angstrom": 2.533, "share_of_its_oxygens_on_Si": 0.67, "share_of_its_oxygens_on_Hf": 0.33}, "Y": {"effective_coordination_number": 5.52, "oxygen_bond_angstrom": 2.271, "share_of_its_oxygens_on_Si": 0.25, "share_of_its_oxygens_on_Hf": 0.75}}, "Si_O_Si_bridges": 40, "oxygens_on_one_Si": 16, "O_O_bonds": 0}, "structure_from_the_learned_potentials": {"cell_angstrom": [10.5, 10.5, 29.0], "elements": "Si O O Si O O O O O O O O O O Si O O O O Si O Si O Si O O O Si O O Si O Si Si O O O O O Si O O Si Si Si Si Si O O O O O O Si Si O O O Si Si Si Si O O O O O O Si Si O O O O O Hf O O Hf Hf O O O Hf Hf O Hf O Hf O O Hf O O O O O O O O O O Hf Hf O Hf O Hf Hf Hf O O Hf O O O O O O O O Hf O O O O O O Hf O O Hf O Hf Hf O Hf O Hf Hf Hf O O O Ac Y O O O Ac Ac O O O O Ac Y O Ac Ac O O O O", "tags": "01100000110010110111111101010010011001101110101111100110110000110000011012222112121222122211122222122121112111112111221112112121122211112221212211111111111111111111", "positions_angstrom": [[5.218, 5.362, 8.21], [0.551, 5.821, 12.911], [8.54, 3.505, 9.55], [4.324, 3.213, 6.321], [1.137, 1.319, 6.137], [6.629, 0.207, 6.339], [0.399, 10.289, 8.291], [4.559, 6.758, 7.651], [3.299, 3.517, 10.082], [4.098, 4.585, 15.986], [2.836, 3.386, 5.679], [2.194, 7.564, 6.867], [0.834, 8.368, 10.2], [7.838, 1.337, 8.456], [1.775, 3.232, 9.561], [9.321, 5.528, 10.817], [4.456, 1.588, 6.45], [9.058, 9.55, 9.925], [5.803, 8.218, 9.741], [0.531, 1.991, 11.972], [5.609, 5.556, 9.745], [4.762, 9.472, 9.51], [4.275, 1.866, 11.938], [9.366, 1.895, 16.062], [0.028, 6.51, 5.718], [10.16, 0.585, 11.965], [10.154, 7.907, 7.872], [9.822, 4.956, 12.333], [5.563, 3.87, 5.445], [4.366, 4.037, 7.744], [5.526, 4.152, 15.404], [4.326, 9.26, 6.498], [7.028, 4.199, 6.147], [9.62, 4.742, 9.374], [8.188, 9.527, 12.49], [3.38, 8.829, 8.863], [7.637, 2.713, 6.355], [4.717, 10.096, 10.981], [3.684, 6.946, 10.825], [1.472, 2.885, 6.415], [4.914, 4.262, 11.994], [5.836, 0.338, 13.43], [4.564, 0.337, 12.403], [0.607, 7.782, 6.549], [4.935, 5.608, 12.883], [0.201, 0.11, 6.67], [8.82, 10.367, 11.3], [8.697, 1.976, 17.586], [9.989, 3.278, 12.09], [10.21, 3.298, 16.035], [3.437, 9.942, 13.118], [1.792, 2.91, 8.007], [9.182, 0.542, 6.358], [5.234, 6.924, 10.552], [7.536, 2.251, 9.721], [9.522, 5.233, 7.768], [6.008, 2.762, 10.126], [1.23, 2.042, 10.503], [10.381, 8.952, 9.104], [7.81, 1.194, 6.855], [5.103, 0.162, 6.891], [3.623, 8.076, 7.437], [0.712, 4.45, 9.658], [7.889, 1.274, 11.009], [5.194, 0.178, 8.499], [0.514, 9.245, 5.834], [6.644, 5.122, 7.442], [0.252, 3.848, 5.942], [9.777, 5.136, 6.181], [4.587, 3.085, 10.927], [5.882, 6.719, 12.079], [8.309, 4.967, 5.459], [8.179, 7.086, 17.564], [5.51, 8.747, 21.73], [5.511, 6.028, 21.546], [2.013, 7.282, 23.128], [2.012, 6.029, 21.546], [9.06, 9.729, 18.034], [8.906, 6.221, 19.374], [5.508, 2.027, 23.119], [7.282, 2.144, 19.661], [3.758, 0.734, 23.484], [3.736, 10.112, 19.72], [7.259, 9.865, 22.016], [0.26, 4.62, 22.034], [2.007, 3.502, 21.737], [3.863, 9.173, 17.636], [7.256, 3.174, 23.554], [9.006, 2.027, 23.122], [9.009, 3.505, 21.741], [1.962, 2.365, 17.737], [5.969, 0.919, 16.03], [3.794, 2.171, 19.606], [7.258, 8.429, 23.55], [2.003, 0.778, 21.533], [9.013, 6.033, 21.552], [9.006, 0.78, 21.533], [2.011, 8.749, 21.73], [0.089, 7.393, 19.43], [0.257, 3.174, 23.555], [5.508, 0.776, 21.532], [5.686, 2.277, 17.59], [3.759, 4.617, 22.026], [2.034, 1.004, 19.343], [0.258, 4.858, 19.844], [5.648, 6.243, 19.512], [3.761, 8.43, 23.549], [1.831, 6.199, 19.457], [7.244, 3.596, 18.233], [0.32, 3.567, 18.067], [7.322, 7.458, 19.84], [3.687, 5.309, 19.798], [5.51, 7.281, 23.129], [1.142, 8.775, 14.182], [7.268, 10.108, 19.874], [4.167, 0.202, 16.036], [7.256, 0.732, 23.489], [3.763, 5.986, 23.501], [5.681, 10.277, 17.924], [0.346, 10.137, 19.835], [5.887, 5.113, 14.112], [3.76, 9.865, 22.012], [7.334, 4.877, 19.915], [5.267, 7.792, 18.304], [7.26, 5.986, 23.506], [1.771, 5.029, 17.753], [9.01, 8.752, 21.738], [2.395, 7.704, 18.229], [9.007, 0.815, 19.415], [5.51, 3.501, 21.734], [0.268, 5.986, 23.509], [2.006, 2.027, 23.121], [9.013, 4.689, 17.932], [5.496, 1.065, 19.481], [7.199, 8.776, 18.209], [5.635, 4.825, 18.174], [0.261, 9.867, 22.014], [0.255, 0.732, 23.489], [9.012, 7.284, 23.134], [0.433, 8.815, 18.049], [7.259, 4.619, 22.031], [8.649, 4.839, 13.468], [3.757, 3.175, 23.55], [0.264, 8.43, 23.548], [2.208, 6.532, 15.581], [8.603, 5.736, 15.741], [1.507, 1.966, 13.205], [0.14, 2.117, 19.462], [7.789, 7.351, 14.711], [7.352, 2.798, 13.116], [5.73, 8.397, 14.24], [1.97, 10.168, 17.68], [8.096, 1.688, 15.057], [7.004, 4.251, 16.144], [6.991, 9.66, 15.946], [9.287, 9.168, 14.63], [3.719, 3.731, 18.029], [10.311, 0.612, 15.875], [1.891, 7.784, 12.07], [2.064, 0.469, 14.897], [5.502, 2.624, 14.831], [3.882, 8.103, 15.908], [3.677, 6.348, 13.529], [0.125, 7.64, 16.443]]}, "structure_after_r2SCAN": {"cell_angstrom": [10.5, 10.5, 29.0], "elements": "Si O O Si O O O O O O O O O O Si O O O O Si O Si O Si O O O Si O O Si O Si Si O O O O O Si O O Si Si Si Si Si O O O O O O Si Si O O O Si Si Si Si O O O O O O Si Si O O O O O Hf O O Hf Hf O O O Hf Hf O Hf O Hf O O Hf O O O O O O O O O O Hf Hf O Hf O Hf Hf Hf O O Hf O O O O O O O O Hf O O O O O O Hf O O Hf O Hf Hf O Hf O Hf Hf Hf O O O Ac Y O O O Ac Ac O O O O Ac Y O Ac Ac O O O O", "tags": "01100000110010110111111101010010011001101110101111100110110000110000011012222112121222122211122222122121112111112111221112112121122211112221212211111111111111111111", "positions_angstrom": [[5.218, 5.362, 8.21], [0.475, 5.827, 12.976], [8.54, 3.511, 9.532], [4.324, 3.213, 6.321], [1.137, 1.319, 6.137], [6.629, 0.207, 6.339], [0.399, 10.289, 8.291], [4.559, 6.758, 7.651], [3.276, 3.479, 10.08], [3.995, 4.563, 16.009], [2.836, 3.386, 5.679], [2.194, 7.564, 6.867], [0.842, 8.359, 10.176], [7.838, 1.337, 8.456], [1.748, 3.22, 9.564], [9.306, 5.542, 10.816], [4.456, 1.588, 6.45], [9.068, 9.567, 9.927], [5.8, 8.207, 9.735], [0.493, 2.023, 11.976], [5.619, 5.55, 9.741], [4.766, 9.467, 9.518], [4.33, 1.858, 11.942], [9.246, 1.879, 16.092], [0.028, 6.51, 5.718], [10.126, 0.614, 11.995], [10.154, 7.907, 7.872], [9.762, 4.968, 12.356], [5.563, 3.87, 5.445], [4.366, 4.037, 7.744], [5.419, 4.141, 15.414], [4.326, 9.26, 6.498], [7.028, 4.199, 6.147], [9.615, 4.753, 9.384], [8.146, 9.536, 12.468], [3.38, 8.829, 8.863], [7.637, 2.713, 6.355], [4.742, 10.081, 10.981], [3.674, 6.911, 10.803], [1.472, 2.885, 6.415], [4.873, 4.261, 11.979], [5.757, 0.304, 13.495], [4.534, 0.312, 12.413], [0.607, 7.782, 6.549], [4.882, 5.606, 12.866], [0.201, 0.11, 6.67], [8.802, 10.383, 11.303], [8.584, 1.953, 17.624], [9.95, 3.303, 12.084], [10.062, 3.299, 16.072], [3.356, 9.937, 13.067], [1.792, 2.91, 8.007], [9.182, 0.542, 6.358], [5.226, 6.914, 10.552], [7.538, 2.26, 9.714], [9.522, 5.233, 7.768], [6.012, 2.782, 10.122], [1.171, 2.038, 10.489], [10.381, 8.952, 9.104], [7.81, 1.194, 6.855], [5.103, 0.162, 6.891], [3.623, 8.076, 7.437], [0.708, 4.459, 9.65], [7.878, 1.286, 10.998], [5.194, 0.178, 8.499], [0.514, 9.245, 5.834], [6.644, 5.122, 7.442], [0.252, 3.848, 5.942], [9.777, 5.136, 6.181], [4.578, 3.074, 10.916], [5.858, 6.705, 12.083], [8.309, 4.967, 5.459], [7.96, 7.027, 17.62], [5.384, 8.773, 21.762], [5.385, 6.054, 21.577], [1.887, 7.309, 23.159], [1.886, 6.055, 21.577], [8.936, 9.706, 18.094], [8.764, 6.228, 19.396], [5.382, 2.053, 23.15], [7.162, 2.153, 19.697], [3.632, 0.76, 23.515], [3.608, 10.126, 19.785], [7.133, 9.891, 22.047], [0.134, 4.646, 22.065], [1.881, 3.528, 21.768], [3.732, 9.151, 17.641], [7.13, 3.2, 23.585], [8.881, 2.053, 23.153], [8.884, 3.532, 21.772], [1.842, 2.363, 17.778], [5.873, 0.896, 16.05], [3.672, 2.177, 19.631], [7.133, 8.455, 23.581], [1.877, 0.805, 21.564], [8.888, 6.059, 21.583], [8.88, 0.806, 21.564], [1.886, 8.775, 21.761], [-0.049, 7.381, 19.457], [0.131, 3.2, 23.586], [5.382, 0.802, 21.563], [5.566, 2.265, 17.623], [3.634, 4.643, 22.057], [1.915, 0.995, 19.357], [0.144, 4.845, 19.89], [5.531, 6.252, 19.535], [3.635, 8.457, 23.58], [1.699, 6.193, 19.469], [7.12, 3.598, 18.253], [0.196, 3.554, 18.097], [7.204, 7.472, 19.899], [3.563, 5.316, 19.839], [5.384, 7.307, 23.16], [1.092, 8.732, 14.294], [7.134, 10.119, 19.914], [4.085, 0.144, 16.038], [7.13, 0.759, 23.52], [3.637, 6.012, 23.532], [5.546, 10.276, 17.968], [0.232, 10.131, 19.875], [5.798, 5.088, 14.119], [3.635, 9.892, 22.043], [7.212, 4.882, 19.956], [5.128, 7.807, 18.38], [7.135, 6.012, 23.537], [1.635, 5.026, 17.779], [8.885, 8.778, 21.769], [2.25, 7.72, 18.292], [8.88, 0.81, 19.434], [5.384, 3.527, 21.766], [0.142, 6.012, 23.54], [1.88, 2.053, 23.152], [8.894, 4.675, 17.98], [5.374, 1.074, 19.499], [7.065, 8.778, 18.224], [5.513, 4.819, 18.224], [0.136, 9.893, 22.045], [0.129, 0.758, 23.52], [8.887, 7.31, 23.166], [0.313, 8.795, 18.072], [7.133, 4.646, 22.062], [8.557, 4.836, 13.457], [3.632, 3.201, 23.581], [0.139, 8.456, 23.579], [2.027, 6.516, 15.534], [8.512, 5.733, 15.753], [1.502, 2.04, 13.185], [0.013, 2.11, 19.502], [7.693, 7.325, 14.746], [7.248, 2.784, 13.117], [5.597, 8.355, 14.289], [1.852, 10.165, 17.708], [7.97, 1.643, 15.103], [6.881, 4.255, 16.18], [6.891, 9.615, 16.039], [9.184, 9.175, 14.645], [3.597, 3.737, 18.04], [10.212, 0.609, 15.923], [1.886, 7.809, 12.086], [1.983, 0.482, 14.888], [5.4, 2.606, 14.866], [3.759, 8.042, 15.98], [3.647, 6.374, 13.532], [-0.072, 7.576, 16.519]]}, "run_times": ["melt and quench of 2 cells with the learned potential PET-MAD, 64 runs (164 atoms): 2,298 to 8,428 s each on 4 vCPUs (AMD EPYC, Intel Xeon).", "r²SCAN relaxation, 128 runs (164 atoms): 363 to 3,059 s each on 16 vCPUs (AMD EPYC, Intel Xeon).", "HSE06 single point, 4 runs (164 atoms): 1,008 to 1,417 s each on 16 vCPUs (AMD EPYC, Intel Xeon)."]}